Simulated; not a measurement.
{"formula": "Ga2Nb3S6", "space_group": "R32", "property": "electric field gradients and quadrupole couplings", "method": {"name": "r²SCAN+rVV10", "program": "dft", "known_error": "In our tests on 74 crystals, 83 quadrupole couplings of various elements lay typically 10% from the measured ones, and within 25% four times in five, though small ones can be far off."}, "notes": ["The gradients are for atoms at rest. Vzz is the tensor's principal value of largest size. A coupling is the size of eQVzz/h, for the isotope's tabulated quadrupole moment Q (Stone, IAEA, INDC(NDS)-0833, 2021). A site's number counts its element's sites in the structure's order."], "caution": "Some of these results are doubtful; see the notes after them.", "structure": {"cell": {"a": 5.784, "c": 23.372}, "sites": [["Ga", "6c", 0, 0, 0.1431], ["Nb", "3a", 0, 0, 0], ["Nb", "6c", 0, 0, 0.3333], ["S", "18f", 0.0001, 0.3347, 0.0669]], "relaxed_in": "r²SCAN+rVV10", "starting_structure": "a calculated one, made by putting other elements into a structure from the Materials Project or the Crystallography Open Database and relaxing it with the learned potential PET-OMat"}, "values": {"sites": {"Ga": {"Vzz_1e21_V_per_m2": -3.23, "asymmetry": 0.0, "Vzz_axis": "along c", "isotope": "69Ga", "quadrupole_coupling_size_MHz": 13.4, "highest_NQR_line_MHz": 6.69}, "Nb1": {"Vzz_1e21_V_per_m2": -4.61, "asymmetry": 0.0, "isotope": "93Nb", "quadrupole_coupling_size_MHz": 35.7, "highest_NQR_line_MHz": 5.94}, "Nb2": {"Vzz_1e21_V_per_m2": -2.55, "asymmetry": 0.0, "isotope": "93Nb", "quadrupole_coupling_size_MHz": 19.8, "highest_NQR_line_MHz": 3.29}, "S": {"Vzz_1e21_V_per_m2": 2.82, "asymmetry": 0.57, "isotope": "33S", "quadrupole_coupling_size_MHz": 4.74, "highest_NQR_line_MHz": 2.49}}}, "ground_state": {"method": "r²SCAN+rVV10", "program": "dft", "energy_above_hull_meV_per_atom": 88, "magnetic_order": "none"}, "notes_on_the_results": {"notes": ["By Löwdin's projections, Ga's p orbital along the axis of Vzz holds 0.47 electrons, and the two across it 0.37 each on average. These counts move charge from anions to cations, so they compare only between sites with like neighbours, and to about 0.03 electron. In our tests an imbalance of under 0.2 electron followed the gradient poorly.", "At Nb1, Nb2 and S, a coarser mesh of k-points may change the gradient by up to a quarter, or by 0.04 × 10²¹ V/m² where it is small."]}, "run_times": {"this_property": ["r²SCAN+rVV10 single point with electric field gradients, 2 runs (11 atoms): 10 s (500 k-points) and 15 s (1,323 k-points) on 16 vCPUs (AMD EPYC).", "r²SCAN+rVV10 single point (11 atoms, 500 k-points): 8 s on 16 vCPUs (AMD EPYC).", "Together these used 8.8 vCPU-minutes."]}}